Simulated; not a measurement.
{"material": "amorphous SiO₂/largely crystalline HfO₂ with an oxide layer of 50% Dy and 50% Pa", "family": "dipole layers between amorphous silica and largely crystalline hafnia", "design": {"dopant": "Dy", "codopant": "Pa", "share": 50}, "added_cations_1e14_per_cm2": {"Dy": 3.63, "Pa": 3.63}, "method": "Learned potentials made this structure. NEP89 quenched the two films, and PET-MAD relaxed them, and then, with every mass set to 25 u, melted the middle of the stack at 5000 K, held it at 3200 K for 4.5 ps, cooled it to 1400 K in 9 ps and then to 100 K, and relaxed it. r²SCAN in our DFT code at 500 eV (PAW, Γ point, dipole correction) then relaxed it for up to 12 steps, towards 0.12 eV/Å. Atoms tagged 0 stayed where the potentials put them, and those tagged 2 moved as one body. The undoped stacks' and crystalline oxides' values were calculated beforehand in our DFT code, with the same PAW files. A threshold shift is the vacuum step of a blank, which is the same stack with a layer of HfO₂, less this stack's. The learned potential is poor for open 4f shells, so it melted Y in place of Dy, and only the DFT relaxation tells the two apart. There Dy is trivalent, with its 4f electrons held in the core, so their levels are left out of the gap.", "check_against_measurements": "This method missed its check: for six elements, differences between mean shifts were 0.32 V off, where 0.25 was allowed and predicting no change gives 0.44. That supports a large change's direction, and not its size. The other quantities are unchecked. Measured with Dy alone, in other stacks: about −0.25 V from a 1 nm cap, of which an unknown share reached the interface (Van Elshocht et al., Journal of Vacuum Science and Technology B 27, 209, 2009). No measured shift was compared for Pa.", "limits": "There is no silicon channel, gate metal or fixed charge, and the layer was put at the interface by hand. The potentials have no explicit long-range electrostatics. PET-MAD's energies favour large dipoles more than r²SCAN's do, so it probably exaggerates differences between layers. The slab's free faces can set its gap. The melt's height is fixed by an assumed volume for each oxide, which the added thickness mostly repeats.", "note": "This is one small glass. Its step scatters from glass to glass by 0.6 to 1.2 V, depending on the layer, so only the mean of many is a prediction. A state's shares are as our DFT code divides it among the atoms, and another division would give other shares.", "caution": "Some of these results are doubtful; see the notes after them.", "zero_of_the_shifts": "The blank only adds HfO₂ to HfO₂, which should shift nothing, yet its vacuum step lies 0.26 ± 0.05 V from that of the stack with no layer, for an unknown cause. So the zero of these shifts is unsure by about that much, and those from the blank were mostly more negative than the measured ones. This layer's mean shift is negative from the blank and positive from the stack with no layer, so the calculation doesn't show which way it moves a threshold.", "threshold_shift_of_all_cells_V": {"mean": -0.192, "standard_error": 0.068, "cells": 128, "mean_from_the_stack_with_no_layer": 0.073}, "r2SCAN": {"vacuum_step_hafnia_less_silica_eV": -1.381, "slab_gap_eV": 3.433, "highest_filled_state_shares": {"O": 0.95, "Si": 0.0, "Hf": 0.04, "Pa": 0.0, "Dy": 0.0}, "lowest_empty_state_shares": {"O": 0.15, "Si": 0.0, "Hf": 0.02, "Pa": 0.83, "Dy": 0.0}, "threshold_shift_V": -0.08, "largest_force_left_eV_per_angstrom": 0.095, "dopants": {"Dy": {"effective_coordination_number": 6.03, "oxygen_bond_angstrom": 2.285, "share_of_its_oxygens_on_Si": 0.14, "share_of_its_oxygens_on_Hf": 0.82}, "Pa": {"effective_coordination_number": 5.29, "oxygen_bond_angstrom": 2.161, "share_of_its_oxygens_on_Si": 0.29, "share_of_its_oxygens_on_Hf": 0.52}}, "Si_O_Si_bridges": 43, "oxygens_on_one_Si": 10, "O_O_bonds": 0}, "structure_from_the_learned_potentials": {"cell_angstrom": [10.5, 10.5, 29.0], "elements": "O Si O O O O O O O O O O O Si Si Si O O Si Si O O O O Si Si O Si Si O Si O Si O O O O Si O Si Si O O O Si O O O O O Si O O O O O O O Si O Si O Si O O Si Si Si Si O O O Hf O O Hf Hf O O O O O O O O O O O O Hf O O O Hf O Hf O O O O O O Hf O Hf O O Hf Hf Hf O O Hf O O O Hf Hf O O O O Hf O Hf Hf O Hf O Hf O Hf O O Hf Hf O O O Hf O O O Hf O O O O O O O Pa Pa O O Pa O Dy O Dy O Pa Dy O O O Dy O", "tags": "011001110001000011001101111100011001001110000010100101100001111000110011111211222221112122211112112122211122112122221122112121221122211222111212111111111111111111111111", "positions_angstrom": [[9.02, 7.674, 5.886], [9.862, 7.558, 11.011], [0.534, 6.94, 10.102], [6.569, 7.898, 8.496], [5.704, 0.952, 7.538], [3.743, 8.585, 12.187], [9.313, 6.277, 11.881], [2.589, 1.933, 9.191], [7.184, 9.766, 5.948], [5.627, 4.313, 5.32], [6.888, 3.154, 7.205], [1.663, 2.736, 11.427], [9.786, 10.264, 5.846], [10.114, 6.482, 6.224], [3.222, 9.884, 6.166], [6.782, 3.162, 5.577], [8.599, 6.688, 14.64], [3.794, 9.076, 20.206], [4.653, 4.762, 6.586], [9.652, 3.538, 5.861], [5.618, 5.965, 10.139], [9.633, 4.406, 10.005], [3.261, 10.345, 7.718], [5.814, 2.232, 9.603], [4.316, 5.462, 10.965], [1.846, 6.197, 9.518], [2.273, 9.952, 10.109], [8.102, 1.235, 15.392], [9.175, 4.836, 8.483], [6.327, 1.685, 5.086], [5.993, 0.391, 6.014], [6.836, 10.181, 9.831], [3.208, 9.926, 11.491], [0.166, 2.249, 5.719], [3.303, 5.57, 6.161], [7.257, 0.975, 19.17], [5.41, 5.811, 7.552], [2.508, 6.942, 6.578], [4.514, 0.378, 11.112], [7.279, 2.628, 12.776], [7.655, 8.932, 9.174], [2.224, 7.022, 8.171], [3.272, 8.268, 6.086], [9.987, 6.098, 7.816], [8.67, 9.215, 6.377], [1.891, 0.118, 5.545], [8.546, 8.158, 10.283], [4.352, 3.371, 7.422], [6.896, 1.392, 11.804], [10.084, 5.055, 5.414], [0.534, 0.724, 6.248], [8.001, 3.832, 11.972], [1.067, 7.062, 5.867], [2.068, 10.399, 12.658], [5.922, 3.188, 13.452], [8.748, 9.251, 7.998], [8.274, 3.358, 5.005], [9.363, 3.619, 7.444], [5.638, 2.512, 8.011], [3.882, 3.931, 10.582], [5.98, 0.888, 10.559], [3.048, 6.407, 10.567], [9.354, 4.646, 11.599], [4.597, 10.316, 5.446], [0.81, 0.624, 7.878], [6.348, 6.304, 8.752], [2.452, 3.27, 10.116], [0.5, 9.828, 12.979], [2.168, 0.381, 8.768], [7.698, 5.417, 8.747], [5.614, 9.112, 18.26], [1.733, 4.559, 9.327], [2.88, 0.356, 16.479], [6.818, 4.027, 16.367], [1.831, 1.303, 18.094], [1.962, 0.937, 23.562], [0.326, 7.846, 18.524], [0.033, 6.263, 19.719], [3.711, 7.336, 23.994], [3.71, 10.143, 23.935], [7.209, 10.145, 23.942], [7.212, 2.086, 23.993], [3.711, 4.893, 23.94], [7.365, 3.681, 20.264], [7.684, 6.199, 19.466], [1.938, 6.528, 13.941], [8.951, 4.94, 21.986], [5.434, 3.2, 18.471], [8.96, 7.661, 22.179], [8.96, 0.939, 23.565], [5.46, 10.188, 21.981], [3.566, 3.847, 20.284], [1.83, 9.255, 18.273], [5.248, 0.0, 19.761], [9.015, 9.001, 18.45], [1.961, 6.188, 23.567], [8.019, 10.148, 15.084], [5.585, 6.54, 17.921], [8.95, 10.188, 21.981], [3.706, 6.372, 19.906], [7.209, 4.896, 23.948], [5.46, 4.94, 21.986], [5.462, 0.938, 23.566], [10.292, 0.794, 12.993], [7.234, 7.915, 18.631], [1.294, 1.282, 15.551], [3.711, 2.084, 23.993], [0.212, 3.524, 22.467], [0.446, 2.678, 17.109], [1.879, 5.148, 19.815], [1.959, 4.935, 21.984], [6.671, 1.449, 16.217], [3.713, 8.773, 22.464], [1.962, 2.409, 22.175], [5.461, 7.661, 22.181], [1.958, 10.184, 21.98], [1.713, 0.076, 19.869], [8.872, 10.424, 19.909], [0.209, 10.143, 23.932], [0.212, 7.336, 23.993], [3.546, 1.144, 20.198], [1.78, 3.832, 18.308], [0.212, 8.773, 22.463], [4.376, 0.67, 17.909], [7.211, 3.529, 22.47], [9.087, 4.734, 19.884], [7.212, 7.337, 23.995], [3.712, 3.524, 22.466], [1.959, 6.582, 18.13], [7.337, 2.704, 17.844], [0.213, 2.084, 23.992], [8.96, 6.19, 23.57], [5.463, 2.411, 22.181], [7.133, 9.084, 20.346], [9.109, 8.389, 15.45], [5.462, 6.189, 23.571], [8.961, 2.412, 22.179], [0.21, 4.894, 23.938], [5.647, 7.937, 14.563], [3.49, 2.559, 18.681], [9.198, 3.626, 18.153], [1.961, 7.658, 22.177], [10.406, 4.209, 12.776], [7.211, 8.778, 22.467], [0.264, 9.032, 20.346], [4.627, 5.697, 12.511], [4.29, 0.771, 15.109], [0.218, 9.067, 14.375], [2.963, 3.239, 13.88], [10.288, 7.383, 16.657], [4.567, 5.415, 15.258], [1.219, 2.333, 13.49], [4.762, 3.125, 15.18], [9.123, 1.672, 16.581], [7.396, 8.044, 16.62], [3.836, 7.147, 13.897], [0.003, 8.776, 11.851], [5.573, 5.032, 19.746], [8.192, 2.139, 14.05], [6.594, 6.121, 15.766], [3.626, 8.867, 16.305], [3.726, 7.737, 18.291], [0.066, 5.654, 14.499], [10.454, 1.05, 19.795], [0.472, 3.803, 15.507], [0.305, 3.834, 20.449], [5.785, 9.751, 15.961], [3.378, 2.763, 16.602]]}, "structure_after_r2SCAN": {"cell_angstrom": [10.5, 10.5, 29.0], "elements": "O Si O O O O O O O O O O O Si Si Si O O Si Si O O O O Si Si O Si Si O Si O Si O O O O Si O Si Si O O O Si O O O O O Si O O O O O O O Si O Si O Si O O Si Si Si Si O O O Hf O O Hf Hf O O O O O O O O O O O O Hf O O O Hf O Hf O O O O O O Hf O Hf O O Hf Hf Hf O O Hf O O O Hf Hf O O O O Hf O Hf Hf O Hf O Hf O Hf O O Hf Hf O O O Hf O O O Hf O O O O O O O Pa Pa O O Pa O Dy O Dy O Pa Dy O O O Dy O", "tags": "011001110001000011001101111100011001001110000010100101100001111000110011111211222221112122211112112122211122112122221122112121221122211222111212111111111111111111111111", "positions_angstrom": [[9.02, 7.674, 5.886], [9.868, 7.629, 10.951], [0.522, 6.948, 10.072], [6.569, 7.898, 8.496], [5.704, 0.952, 7.538], [3.688, 8.617, 12.069], [9.312, 6.369, 11.854], [2.618, 1.933, 9.161], [7.184, 9.766, 5.948], [5.627, 4.313, 5.32], [6.888, 3.154, 7.205], [1.59, 2.826, 11.315], [9.786, 10.264, 5.846], [10.114, 6.482, 6.224], [3.222, 9.884, 6.166], [6.782, 3.162, 5.577], [8.467, 6.93, 14.414], [3.68, 9.416, 19.888], [4.653, 4.762, 6.586], [9.652, 3.538, 5.861], [5.609, 5.977, 10.135], [9.672, 4.44, 9.984], [3.261, 10.345, 7.718], [5.822, 2.256, 9.597], [4.299, 5.464, 10.934], [1.83, 6.196, 9.494], [2.25, 9.975, 10.101], [8.025, 1.455, 15.237], [9.175, 4.836, 8.483], [6.327, 1.685, 5.086], [5.993, 0.391, 6.014], [6.822, 10.197, 9.809], [3.2, 10.001, 11.453], [0.166, 2.249, 5.719], [3.303, 5.57, 6.161], [7.138, 1.274, 18.904], [5.41, 5.811, 7.552], [2.508, 6.942, 6.578], [4.522, 0.431, 11.102], [7.258, 2.74, 12.645], [7.639, 8.947, 9.157], [2.224, 7.022, 8.171], [3.272, 8.268, 6.086], [9.987, 6.098, 7.816], [8.67, 9.215, 6.377], [1.891, 0.118, 5.545], [8.517, 8.185, 10.275], [4.352, 3.371, 7.422], [6.943, 1.425, 11.756], [10.084, 5.055, 5.414], [0.534, 0.724, 6.248], [7.916, 3.971, 11.83], [1.067, 7.062, 5.867], [2.079, 10.501, 12.616], [5.869, 3.252, 13.275], [8.748, 9.251, 7.998], [8.274, 3.358, 5.005], [9.363, 3.619, 7.444], [5.638, 2.512, 8.011], [3.88, 3.939, 10.525], [5.992, 0.911, 10.537], [3.012, 6.39, 10.564], [9.305, 4.749, 11.533], [4.597, 10.316, 5.446], [0.81, 0.624, 7.878], [6.348, 6.304, 8.752], [2.45, 3.298, 10.032], [0.477, 9.976, 12.819], [2.168, 0.381, 8.768], [7.698, 5.417, 8.747], [5.525, 9.406, 17.976], [1.74, 4.572, 9.228], [2.792, 0.623, 16.23], [6.844, 4.293, 16.119], [1.774, 1.598, 17.854], [1.87, 1.305, 23.236], [0.235, 8.156, 18.213], [-0.063, 6.604, 19.417], [3.619, 7.704, 23.668], [3.619, 10.511, 23.609], [7.118, 10.513, 23.616], [7.121, 2.454, 23.667], [3.62, 5.262, 23.614], [7.274, 3.989, 19.888], [7.581, 6.512, 19.182], [1.787, 6.69, 13.83], [8.86, 5.308, 21.66], [5.315, 3.522, 18.109], [8.868, 8.03, 21.853], [8.869, 1.308, 23.239], [5.368, 10.556, 21.655], [3.486, 4.187, 19.972], [1.753, 9.563, 17.955], [5.186, 0.343, 19.451], [8.928, 9.297, 18.104], [1.87, 6.556, 23.241], [7.928, 10.385, 14.873], [5.487, 6.856, 17.67], [8.858, 10.557, 21.654], [3.611, 6.692, 19.608], [7.117, 5.264, 23.622], [5.368, 5.308, 21.659], [5.371, 1.306, 23.24], [10.286, 0.936, 12.743], [7.138, 8.218, 18.349], [1.137, 1.447, 15.363], [3.619, 2.452, 23.666], [0.12, 3.892, 22.141], [0.34, 2.902, 16.94], [1.794, 5.475, 19.497], [1.867, 5.304, 21.658], [6.565, 1.713, 15.977], [3.621, 9.142, 22.138], [1.87, 2.777, 21.849], [5.37, 8.029, 21.855], [1.867, 10.552, 21.653], [1.642, 0.395, 19.561], [8.801, 10.73, 19.574], [0.117, 10.512, 23.606], [0.12, 7.704, 23.666], [3.486, 1.486, 19.916], [1.714, 4.142, 18.006], [0.12, 9.141, 22.136], [4.292, 0.936, 17.642], [7.12, 3.897, 22.143], [9.003, 5.079, 19.57], [7.121, 7.706, 23.669], [3.62, 3.893, 22.14], [1.877, 6.917, 17.859], [7.286, 3.021, 17.614], [0.121, 2.453, 23.665], [8.868, 6.558, 23.244], [5.372, 2.78, 21.854], [7.064, 9.404, 20.035], [8.993, 8.613, 15.227], [5.37, 6.557, 23.244], [8.87, 2.781, 21.852], [0.118, 5.262, 23.612], [5.489, 8.085, 14.402], [3.409, 2.872, 18.393], [9.152, 3.946, 17.871], [1.869, 8.026, 21.851], [10.33, 4.303, 12.708], [7.119, 9.146, 22.14], [0.16, 9.387, 20.017], [4.576, 5.732, 12.482], [4.215, 0.992, 14.847], [0.133, 9.255, 14.216], [2.923, 3.336, 13.688], [10.17, 7.541, 16.398], [4.483, 5.562, 15.127], [1.112, 2.522, 13.359], [4.693, 3.309, 14.977], [9.008, 1.869, 16.463], [7.291, 8.305, 16.358], [3.72, 7.227, 13.764], [0.038, 8.881, 11.712], [5.47, 5.343, 19.413], [8.232, 2.361, 13.908], [6.519, 6.364, 15.556], [3.541, 9.127, 16.043], [3.632, 8.082, 18.047], [-0.073, 5.856, 14.396], [10.354, 1.383, 19.403], [0.381, 3.97, 15.314], [0.22, 4.177, 20.127], [5.678, 9.988, 15.688], [3.233, 2.919, 16.31]]}, "notes_on_the_results": {"known_limit": "Where our DFT code holds a lanthanide's 4f shell in the core, it uses pslibrary's PAW files with an added f projector. That projector was set by agreement with VASP, so a repeat in VASP isn't wholly independent. "}, "run_times": ["melt and quench of 2 cells with the learned potential PET-MAD, 64 runs (168 atoms): 2,068 to 5,717 s each on 4 vCPUs (AMD EPYC, Intel Xeon).", "r²SCAN relaxation in our DFT code, 128 runs (168 atoms): 324 to 1,745 s each on 16 vCPUs (AMD EPYC, Intel Xeon).", "HSE06 single point in our DFT code, 4 runs (168 atoms): 558 to 1,203 s each on 16 vCPUs (AMD EPYC, Intel Xeon)."]}